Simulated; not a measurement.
{"formula": "Ca2BiF", "space_group": "P2_1/c", "property": "doping limits", "method": {"name": "r²SCAN+rVV10 supercells of the charged native defects, at one k-point, corrected for their size, and set against HSE06's band edges", "program": "VASP 6.6.1, with our DFT code for the band edges and the permittivity, and pydefect 0.10.1 for the correction", "known_error": "Where two crystals' limits differed by 0.75 eV or more, the one with the lower value had reached the higher measured carrier density in 26 of 26 p-type pairs, mostly against three oxides, and 36 of 47 n-type ones, and in wide gaps the limits can be too hopeful by 0.7 eV or more."}, "notes": ["The limits are from vacancies of Ca, Bi and F; interstitial Ca, Bi and F; the antisites F on Bi, F on Ca, Bi on Ca, Ca on F, Ca on Bi and Bi on F. Net charges are in brackets, with any spin. With its electrons paired, each is taken at its usual charges, or, if it has none, at growing charges of both signs, up to one that is too great for it, and beyond 4 only as far as its ions' full charges lead. Unpaired electrons are tried where one of those states has a level for them. A listed state needn't be the defect's stable one anywhere in the gap, and at a high charge may include carriers that the host traps beside it. The supercell has 48 atoms, and its images lie 9.7 Å apart. There, at one mean-value k-point, away from Γ, VASP relaxed 125 defect structures with PBEsol, and then, with r²SCAN+rVV10, each defect's best at each charge that it held. A relaxation stops, often at its first step in the second functional, once it is predicted to gain under 4 meV more in the first or 8 meV in the second, and that gain is counted. One that runs out of steps may have up to 50 meV left. The size correction (after Kumagai and Oba) uses a static permittivity of 13 to 29 by axis.", "A limit is the Fermi level at which the first of these native defects costs nothing, and says nothing of whether a dopant dissolves or is shallow. The growth may be as rich in F as the element is at 0 K, and isn't limited by the hot gas.", "The remaining notes are on the crystal's structure and ground state.", "Without spin–orbit coupling, the gap in r²SCAN+rVV10 of a compound of Pb, Bi or Po can be far wider than the real one, as it is in PbTe and Bi₂Te₃.", "With spin–orbit coupling a gap in r²SCAN+rVV10 is usually too narrow, so it needn't be nearer the real one than the gap without."], "structure": {"cell": {"a": 9.001, "b": 6.67, "c": 7.064, "beta": 101.91}, "sites": [["Ca", "4e", 0.0428, 0.2398, 0.3807], ["Ca", "4e", 0.3574, 0.5064, 0.2185], ["Bi", "4e", 0.2821, 0.5113, 0.688], ["F", "4e", 0.0993, 0.0449, 0.6561]], "relaxed_in": "r²SCAN+rVV10", "starting_structure": "a calculated one from the Alexandria database"}, "values": {"host_band_gap_eV": 1.56, "p_type_limit_above_valence_band_eV": -0.39, "n_type_limit_below_conduction_band_eV": -0.13, "growth_for_these_limits": "the best for each doping"}, "ground_state": {"method": "r²SCAN+rVV10", "program": "our DFT code", "energy_above_hull_meV_per_atom": 18, "magnetic_order": "none"}, "notes_on_the_results": {"notes": ["Aligned by the mean electrostatic potential, HSE06's valence-band top lies 0.11 eV below r²SCAN+rVV10's, and its conduction-band bottom level with r²SCAN+rVV10's, whose gap is 1.45 eV with the supercell's settings. These values leave out spin–orbit coupling, which narrows the ground state's gap by 0.42 eV. The chemical potentials are bounded by the crystal's competing phases, calculated in our DFT code with r²SCAN+rVV10 at 0 K. Any lower form of its own formula is ignored. These energies put the crystal 18 meV per atom above its competing phases of other formulas, which is within the functional's error, so it is taken as level with them, which narrows the chemical potentials' range or fixes them.", "p-type limit: −0.39 eV, counted from the valence-band top into the gap, and so inside the band. Only with the Fermi level there would interstitial Ca (2+) cost nothing. This is with chemical potentials, counted from the elements at 0 K, of −1.39 eV for Ca, −0.63 eV for Bi and −5.74 eV for F, in equilibrium with solid CaF₂ from the Materials Project, solid Ca₅Bi₃F (structure by analogy) and solid Ca₂BiF₂ from Alexandria. The limit depends on how stable solid Ca₅Bi₃F and solid Ca₂BiF₂ really are, for which only a predicted structure was used.", "In that growth, with the Fermi level at the valence-band top, the formation energies, in the order in which the donors would pin it, are 0.78 eV for interstitial Ca (2+), 0.88 eV for F on Bi (2+), 0.47 eV for the F vacancy (+), 1.58 eV for interstitial Bi (3+), 1.67 eV for Ca on F (3+), 1.76 eV for the Bi vacancy (3+), 1.45 eV for interstitial Bi (2+, spin 1/2), 1.55 eV for the Bi vacancy (2+, spin 1/2), 4.26 eV for Ca on Bi (5+), 3.45 eV for Ca on Bi (4+, spin 1/2), 1.75 eV for Ca on F (2+, spin 1/2), 3.27 eV for Ca on Bi (3+), 2.32 eV for Bi on Ca (2+, spin 1/2), 1.44 eV for F on Bi (+, spin 1/2), 1.49 eV for interstitial Bi (+), 1.54 eV for interstitial F (+), 1.92 eV for Bi on Ca (+), 3.86 eV for Ca on Bi (2+, spin 1/2), 1.99 eV for the Bi vacancy (+), 2.15 eV for interstitial Ca (+, spin 1/2), 2.87 eV for Ca on F (+), 4.27 eV for F on Ca (+) and 4.83 eV for Ca on Bi (+, spin 1). Where a defect costs more at a greater charge, by these energies it never takes that charge with the Fermi level in the gap. For a lower form of F on Ca (+) and F on Ca (3+) there is only a rough estimate from PBEsol, by which each would pin the Fermi level later. Interstitial Ca (2+) has 4 Bi at 3.10 to 3.18 Å and 4 Ca at 3.25 to 3.35 Å.", "n-type limit: −0.13 eV, counted from the conduction-band bottom into the gap, and so inside the band. Only with the Fermi level there would the Ca vacancy (2−) cost nothing. By HSE06's edges that is too near the edge to tell whether n-type doping is hindered. This is with chemical potentials, counted from the elements at 0 K, of −0.50 eV for Ca, −1.96 eV for Bi and −6.18 eV for F, in equilibrium with solid CaF₂ from the Materials Project, solid Ca₅Bi₃F (structure by analogy) and solid Ca₅Bi₃ from the Materials Project. The limit depends on how stable solid Ca₅Bi₃F really is, for which only a predicted structure was used.", "In that growth, with the Fermi level at the conduction-band bottom, the formation energies, in the order in which the acceptors would pin it, are 0.26 eV for the Ca vacancy (2−), 1.20 eV for F on Ca (3−), 0.59 eV for the F vacancy (−), 0.65 eV for interstitial F (−), 3.82 eV for Bi on Ca (5−), 3.24 eV for Bi on Ca (4−, spin 1/2), 2.71 eV for Bi on Ca (3−), 3.06 eV for the Bi vacancy (3−), 2.32 eV for F on Ca (2−, spin 1/2), 3.15 eV for Bi on Ca (2−, spin 1/2), 4.87 eV for Ca on Bi (3−), 3.34 eV for Bi on F (2−), 4.02 eV for Ca on Bi (2−, spin 1/2), 2.04 eV for the Bi vacancy (−, spin 1), 2.45 eV for interstitial Bi (−), 3.54 eV for F on Ca (−), 3.55 eV for Bi on F (−, spin 1/2), 3.78 eV for Ca on Bi (−, spin 1) and 3.80 eV for Bi on Ca (−). Where a defect costs more at a greater charge, by these energies it never takes that charge with the Fermi level in the gap. Around the Ca vacancy (2−), its 3 nearest F (at first 2.27 to 2.31 Å away) move about 0.15 Å outwards.", "Bi on Ca (3+) is left out, since it doesn't hold that charge here, and takes electrons from the valence band or from distant atoms. The Bi vacancy (2−), interstitial Bi (3−), interstitial Bi (2−) and Ca on F (−) are left out, since each doesn't hold that charge here, and gives electrons to the conduction band or to distant atoms. Whether a defect holds a charge was tested only in PBEsol or r²SCAN, so a state that is left out might be held with the Fermi level between r²SCAN's band edge and HSE06's. The p-type limit lies beyond r²SCAN's own band edge, so such a state could pin the Fermi level sooner. A hole or an electron in a wide orbital that is made of a band's own states is taken to move with that band's edge from r²SCAN to HSE06. The formation energies above include that change, which is 0.01 eV for Ca on Bi (3−)."]}, "run_times": {"this_property": ["Our DFT code, r²SCAN single point (16 atoms, 24 k-points): 14 s on 4 vCPUs (AMD EPYC).", "Our DFT code, r²SCAN single point (16 atoms, 90 k-points): 11 s on 16 vCPUs (AMD EPYC).", "Our DFT code, r²SCAN single point with band energies (16 atoms, 24 k-points, bands at 74 k-points): 17 s on 16 vCPUs (AMD EPYC).", "Our DFT code, r²SCAN single point with band energies, 3 runs (16 atoms): from 17 s (24 k-points, bands at 10 k-points) to 24 s (24 k-points, bands at 22 k-points) on 4 vCPUs (AMD EPYC), summing to 62 s.", "Our DFT code, HSE06 single point with band energies (16 atoms, 40 k-points, bands at 2 k-points): 2.1 min on 32 vCPUs (AMD EPYC).", "Our DFT code, r²SCAN DFPT Γ-point phonons, permittivity and Born charges with their ground state (16 atoms, 36 k-points, 100-point k-mesh for the density and further k-points of its own for the field's response): 2.0 min on 16 vCPUs (AMD EPYC).", "pydefect, finite-size charge corrections, 171 runs: 2 to 3 s each on 4 vCPUs, summing to 6.6 min.", "Its runs, timed or not, include those on the perfect crystal, and any on an element, but not those behind its hull of competing phases."]}}